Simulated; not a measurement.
{"property": "XPS core-level shifts at a defect", "host": "cubic BN", "formula": "BN", "space_group": "F-43m", "defect": "O on a site of N next to a vacancy of N", "symbol": "O_N–v_N(0)", "charge": 0, "series": ["Core-level shifts of O in cubic BN", "Core-level shifts of the host's atoms around a guest on a site of N next to a vacancy of N in cubic BN"], "method": "Every value is calculated by DFT, and not measured, in the plane-wave PAW program VASP 6.6.1. The cell has 216 sites, on a lattice from r²SCAN in our DFT code, with one mean-value k-point, a cutoff of 410 eV and the PAW files B_GW, N and O. The start is the lowest state of this charge in an earlier search of many sites, shapes and spins, in r²SCAN and HSE06. Its relaxation is in the meta-GGA r²SCAN, as a closed shell. That state's bonds, charges and core levels are used to choose at most three atoms, within 5.5 Å of the defect. On that structure, r²SCAN, the screened hybrid HSE06 and the GGA PBEsol give each one's binding energy as the difference of two total energies (ΔSCF), without and with a whole core hole. Its electron leaves the cell, the valence electrons relax, and the atoms and the other core electrons are held. The hole has no spin, and there is no spin–orbit coupling. Such an energy holds a constant of the PAW file, so only its shift is given, from a reference in the same supercell. Our own code aligns each cell with the perfect one by its far atoms' core levels, and takes out the potential of a charged defect's images, as Kumagai and Oba's point charges (Phys. Rev. B 89, 195205) in the crystal's calculated static permittivity. Bader charges are from critic2, with the smooth valence density summed in the whole density's basins, so they can differ from all-electron ones. The warm-ups start from neutral atoms' density, which in a charged cell draws a harmless warning from VASP's mixer (BRMIX).", "definitions": "A positive shift is to a higher binding energy. It's that between two peaks of one sample, with one Fermi level, in the limit of few defects. A defect that moves the Fermi level also moves all the peaks together, which isn't counted. A charged defect's own potential is counted, with no screening by free carriers or by a nearby defect of the other sign. The initial-state part is from the Kohn–Sham core level in the ground state, and the screening part is the rest, which is negative where the electrons screen the hole better than at the reference. The final state is the one that an SCF with a closed shell reached, and there are no satellites, widths or intensities. Few atoms lie beside a dilute defect, so a shift doesn't show that its peak could be seen. A small v is a vacancy.", "lab_check": "This method missed its lab check, whose mark was a mean miss of 25%. On 36 shifts of a host's atom with one or two known bonds changed, r²SCAN's mean miss was 0.63 eV, or 56% of the measured shifts' mean size (59% in HSE06 and 52% in PBEsol). Of the 34 that were measured at 0.3 eV or more, it gave 33 the right sign and 1 almost no shift, but it gave the smaller shift of Si–H in silicon the wrong sign. All are lines of O, C, Si, Ge or As, so no metal's line was checked, and none was measured at a lone defect in a bulk crystal. They are of the same bond at a surface, at an interface or in a film, where its strain, screening and charge differ. Our shift was too large in 13 of the 14 where our defect was charged (mostly O–H), and too small in 15 of the 22 where it was neutral. On 6 shifts between two forms of a guest, mostly in heavily doped or implanted samples, r²SCAN's mean miss was 2.55 eV (89%), with every sign right. Most of that miss is from two shifts in SiO₂ between forms of opposite charge, which it made about 2.5 times too large.", "known_error": "In our tests in r²SCAN, a cell about twice as large moved 35 shifts at 16 charged defects by a mean 0.02 eV (1.5% of their mean size) and at most 0.08, and 12 shifts at 6 neutral ones by a mean 0.04 eV (6%) and at most 0.15, at a deep defect in silicon. A cutoff of 600 eV with harder PAW files for the light elements moved 20 shifts by a mean 0.01 eV (0.7%). Like atoms' core levels in the perfect cells differ by up to 0.04 eV, and mostly by under 0.01, so a shift of under 0.1 eV means little. Searching 61 defects again, with three times the random moves, found a lower state at 7 of their 183 stable charges (4%).", "notes": ["In our test on one pair of gas molecules, the frozen core of this PAW file for B made the B 1s shift 7% larger than all-electron ΔSCF's in PySCF."], "lines": [{"line": "O 1s", "atom": "O1", "which": "the defect's own O", "neighbours_in_r²SCAN": "3 B at 1.52 to 1.53 Å", "against": "the line of O_N(+1) in the same crystal", "shift_eV": {"r²SCAN": -1.64, "HSE06": -1.69, "PBEsol": -1.66}, "agreement_between_methods": "The three methods agree on the sign. They span 0.05 eV, or 3% of their mean size.", "parts_in_r²SCAN_eV": {"initial_state": -2.09, "screening": 0.45}, "alignment_and_images_included_in_r²SCAN_eV": -0.57, "reference_sites_in_r²SCAN": [{"neighbours": "4 B at 1.65 Å", "Bader_charge_e": -1.56}]}, {"line": "B 1s", "atom": "B5", "which": "the B whose bonds the defect changes most, or one of several such, which is on or near a site of its own, 2.4 Å from the nearest part of the defect", "neighbours_in_r²SCAN": "2 N at 1.69 Å and 1 B at 1.71 Å", "against": "the line of B in the perfect crystal", "shift_eV": {"r²SCAN": -2.08, "HSE06": -1.96, "PBEsol": -1.82}, "agreement_between_methods": "The three methods agree on the sign. They span 0.26 eV, or 13% of their mean size.", "parts_in_r²SCAN_eV": {"initial_state": -1.02, "screening": -1.06}, "alignment_and_images_included_in_r²SCAN_eV": -0.05, "reference_sites_in_r²SCAN": [{"neighbours": "4 N at 1.56 Å", "Bader_charge_e": 2.19}]}, {"line": "N 1s", "atom": "N20", "which": "of the N at and around the defect, the one with the largest initial-state shift, which is on or near a site of its own, 4.7 Å from the nearest part of the defect", "neighbours_in_r²SCAN": "4 B at 1.51 to 1.56 Å", "against": "the line of N in the perfect crystal", "shift_eV": {"r²SCAN": -0.46, "HSE06": -0.47, "PBEsol": -0.44}, "agreement_between_methods": "The three methods agree on the sign. They span 0.03 eV, or 7% of their mean size.", "parts_in_r²SCAN_eV": {"initial_state": -0.48, "screening": 0.02}, "alignment_and_images_included_in_r²SCAN_eV": -0.05, "reference_sites_in_r²SCAN": [{"neighbours": "4 B at 1.56 Å", "Bader_charge_e": -2.19}]}], "structure_in_r²SCAN": {"shape": "One O lies on a 4-fold site of N, with 3 B at 1.52 to 1.53 Å. Of the host's other atoms, these have drawn together: B–B from 2.55 to 1.71 Å.", "largest_force_eV_per_Å": 0.02, "triplet_above_the_closed_shell_at_this_structure_and_k_point_eV": 1.83, "nearest_and_most_shifted_atoms": {"columns": "atom, x, y and z (Å from the defect's middle), and initial-state shift (eV; B 1s, N 1s and O 1s) from its own site in the perfect crystal, or for one of the defect's own atoms from its reference", "rows": ["O1 0.000 0.000 0.000 -2.09", "B2 -0.815 -0.815 -0.997 +0.63", "B3 -0.825 0.995 0.816 +0.71", "B4 0.995 -0.825 0.816 +0.71", "B5 1.559 1.559 -0.967 -1.02", "N6 -1.713 0.103 1.707 +0.11", "N7 0.103 -1.713 1.707 +0.11", "N8 -1.710 -1.710 -0.107 +0.09", "N9 -1.665 0.119 -1.891 +0.16", "N10 0.119 -1.665 -1.891 +0.16", "N11 1.901 -1.676 -0.111 +0.13", "N12 -1.676 1.901 -0.111 +0.13", "N13 0.093 1.884 1.699 +0.28", "N14 1.884 0.093 1.699 +0.28", "N15 1.983 0.195 -1.870 -0.13", "N16 0.195 1.983 -1.870 -0.13", "B17 2.760 0.973 0.819 +0.41", "B18 2.756 2.756 -1.216 -1.67", "N19 3.795 1.931 -2.008 -0.48", "N20 1.931 3.795 -2.008 -0.48"]}, "references": {"O_N(+1)": "One O lies on a 4-fold site of N, with 4 B at 1.65 Å."}, "primitive_cell_Å": ["1.8049 -1.8049 0.0000", "-1.8049 0.0000 -1.8049", "1.8049 1.8049 0.0000"], "supercell_matrix": [[-3, 0, 3], [-3, 0, -3], [-3, -6, -3]], "nearest_image_Å": 10.8}, "run_times": ["r²SCAN relaxation in VASP, with core levels and a triplet's single point, 2 runs (215 to 216 atoms): 316 to 334 s each on 16 vCPUs (AMD EPYC).", "r²SCAN relaxation of the perfect cell in VASP, with core levels (216 atoms): 154 s on 16 vCPUs (AMD EPYC).", "r²SCAN single point in VASP, and its Bader charges in critic2, 3 runs (215 to 216 atoms): 147 to 168 s each on 16 vCPUs (AMD EPYC, Intel Xeon).", "r²SCAN single points without a core hole and with each, in VASP, from a semilocal warm-up, 4 runs (215 to 216 atoms): 161 to 419 s each on 16 vCPUs (AMD EPYC).", "HSE06 single point without a core hole, in VASP, from a semilocal warm-up, 3 runs (215 to 216 atoms): 468 to 555 s each on 16 vCPUs (AMD EPYC, Intel Xeon).", "HSE06 single point with a core hole, in VASP, from a semilocal warm-up, 6 runs (215 to 216 atoms): 319 to 546 s each on 16 vCPUs (AMD EPYC, Intel Xeon).", "PBEsol single points without a core hole and with each, in VASP, from a semilocal warm-up, 4 runs (215 to 216 atoms): 101 to 261 s each on 16 vCPUs (AMD EPYC, Intel Xeon).", "PBEsol single point without a core hole, in VASP, from a semilocal warm-up (216 atoms): 150 s on 16 vCPUs (AMD EPYC)."]}